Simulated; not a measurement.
{"material": "amorphous Al₈₃Ta₁₇ oxide", "family": "amorphous high-κ oxides", "design": {"base": "Al", "second": "Ta", "second_percent": 17, "third": null, "third_percent": 0, "fourth": null, "fourth_percent": 0, "nitrogen": 0}, "nominal_atomic_percent": {"Al": 31.09, "O": 62.55, "Ta": 6.37}, "method": "One cell of this glass, which learned potentials quenched from the melt and DFT then relaxed. One cell's values scatter about the glass's. Springs kept the hot anions from pairing. So fast a quench leaves more disorder than a real glass has, and the composition may really crystallise or unmix. VASP then calculated the cells in r²SCAN+rVV10 at one k-point, without spin. A cell counts as relaxed if no force is over 0.15 eV/Å. A learned potential proposes how the ions follow a strain or a field, and directions in which it slides are pinned. That can leave one cell's modulus a fifth too high. The moduli are Voigt's averages, an upper bound. Neighbours are counted within 1.32 times the cation's usual distance to its three nearest anions, and their means are over the cations. The mean bond length averages each kind of bond's median. The formation energy is from the elements' crystals and molecules, whose runs had their own cutoff and k-meshes, with no correction. The electrons' responses are plain r²SCAN's. The spectrum is of independent electrons on a finer mesh, with the empty bands raised by HSE06's shift. Tauc's line is fitted where α is 30,000 to 200,000 per cm, and no gap is given where it ends well below the cells' lowest transitions. The index is at 633 nm, from ε∞ in a finite field, with that spectrum's dispersion.", "check_against_measurements": {"summary": "Against measurements on dense films and bulk glasses of oxides and oxynitrides, this method's mean error, and its root-mean-square error in a change, were: density 1% low and 5% (45 cases); Young's modulus 18% low and 21% (29 cases); index 1% high and 3% (34 cases); dielectric constant κ 3% low and 37% (76 cases); Tauc gap 13% low and 23% (31 cases, and 1 with no value). Over amorphous materials of all sorts, they were 1% high and 2% for 50 bond lengths, and 1% high and 13% for 53 coordination numbers. No formation energy or thermal conductivity was compared.", "properties": {"density": {"bar": "met", "least_change_taken_as_resolved": "12%"}, "Young's modulus": {"bar": "missed, with an error in a change of 21% (23% among films), against a bar of 11% and 64% for predicting no change", "least_change_taken_as_resolved": "26%"}, "refractive index": {"bar": "missed, with an error in a change of 4.1% among films, against a bar of 3.5% and 19% for predicting no change", "least_change_taken_as_resolved": "7%"}, "dielectric constant κ": {"bar": "missed, with an error in a change of 37% (45% among films), against a bar of 15% and 90% for predicting no change", "least_change_taken_as_resolved": "57%"}, "Tauc gap": {"bar": "missed, with an error in a change of 23%, against a bar of 9% and 39% for predicting no change", "least_change_taken_as_resolved": "26%"}, "mean bond length": {"bar": "missed, with an error in a change of 2.7% among films, against a bar of 2% and 22% for predicting no change", "least_change_taken_as_resolved": "4%"}, "mean coordination number": {"bar": "missed, with an error in a change of 13% (15% among films), against a bar of 10% and 69% for predicting no change", "least_change_taken_as_resolved": "17%"}}}, "atoms_in_the_cell": {"Al": 31, "O": 64, "Ta": 7}, "density_g_per_cm3": 4.403, "youngs_modulus_gpa": 152.382, "mean_coordination": 4.737, "mean_bond_length_angstrom": 1.845, "formation_energy_ev_per_atom": -3.16, "static_dielectric_constant": 9.093, "refractive_index": 1.771, "tauc_gap_ev": 5.291, "bulk_modulus_gpa": 112.238, "shear_modulus_gpa": 59.818, "electronic_dielectric_constant": 3.067, "hse06_gap_between_levels_at_gamma_ev": 5.383, "failures": [], "structure_from_the_learned_potential": {"cubic_cell_side_angstrom": 10.577, "positions_angstrom": {"Al": [[3.467, 7.028, 4.471], [8.685, 0.961, 1.278], [5.587, 6.811, 6.906], [0.796, 4.688, 4.684], [10.434, 6.489, 7.461], [1.081, 1.614, 4.385], [1.381, 10.167, 9.848], [1.478, 3.766, 7.279], [4.845, 6.997, 9.801], [5.987, 2.076, 4.985], [4.447, 3.66, 0.311], [5.998, 7.84, 3.856], [0.378, 3.14, 1.939], [4.802, 10.1, 3.276], [1.004, 5.311, 10.234], [2.927, 1.118, 1.481], [1.656, 2.766, 9.64], [9.867, 7.733, 10.091], [5.69, 8.868, 0.705], [5.853, 1.117, 10.242], [1.344, 6.29, 2.664], [7.692, 6.327, 0.77], [7.175, 9.018, 8.663], [3.569, 3.267, 5.604], [8.763, 2.569, 4.078], [2.346, 8.269, 0.871], [5.964, 1.991, 2.225], [3.708, 5.136, 8.365], [8.549, 5.144, 5.76], [8.093, 8.278, 6.03], [8.797, 0.336, 5.85]], "O": [[9.958, 1.395, 4.735], [1.563, 1.95, 2.619], [8.655, 10.017, 2.09], [7.691, 7.592, 3.43], [4.039, 8.237, 0.241], [1.694, 6.381, 0.878], [7.044, 5.152, 4.913], [2.28, 9.88, 8.359], [2.092, 8.108, 5.306], [2.089, 4.516, 9.023], [4.966, 6.354, 3.55], [7.63, 1.679, 5.517], [2.262, 5.738, 4.168], [7.097, 1.602, 0.949], [7.071, 2.912, 3.446], [5.878, 9.076, 2.393], [9.061, 6.792, 6.337], [8.936, 9.347, 4.898], [5.629, 2.955, 9.759], [4.411, 8.709, 4.294], [8.659, 8.222, 9.008], [7.875, 2.364, 8.703], [1.742, 3.115, 5.227], [10.523, 7.136, 3.337], [0.112, 3.131, 8.28], [8.123, 4.54, 7.326], [6.436, 9.93, 10.066], [4.503, 1.779, 6.138], [7.284, 5.299, 2.097], [0.602, 5.16, 6.498], [5.536, 5.181, 7.79], [4.735, 0.77, 8.838], [9.151, 0.547, 10.231], [0.556, 3.708, 0.29], [4.39, 5.247, 10.105], [0.907, 7.857, 7.509], [10.415, 6.191, 9.254], [3.198, 0.056, 2.97], [2.432, 7.927, 2.665], [6.289, 7.255, 0.324], [0.791, 8.606, 10.407], [9.802, 0.519, 7.307], [7.622, 9.666, 7.044], [5.098, 3.581, 1.94], [3.185, 4.357, 6.872], [1.958, 0.362, 5.27], [5.64, 0.953, 3.689], [5.862, 7.753, 8.391], [2.395, 2.172, 7.913], [4.762, 0.991, 1.188], [0.406, 9.749, 3.24], [4.918, 3.567, 4.585], [3.997, 9.556, 6.721], [9.424, 2.295, 2.281], [6.504, 7.615, 5.644], [9.551, 4.087, 4.763], [9.089, 7.366, 1.062], [3.37, 6.924, 8.584], [7.724, 5.131, 10.022], [3.977, 6.867, 6.201], [2.389, 10.205, 0.682], [0.823, 1.218, 9.762], [0.622, 4.592, 2.858], [2.983, 2.61, 0.291]], "Ta": [[7.007, 4.096, 8.727], [2.01, 9.49, 3.995], [6.098, 4.759, 3.37], [3.567, 0.667, 7.499], [9.62, 1.597, 8.746], [2.714, 8.188, 7.222], [9.251, 8.505, 3.022]]}}, "structure_relaxed_by_dft": {"cubic_cell_side_angstrom": 10.565, "positions_angstrom": {"Al": [[3.458, 7.019, 4.467], [8.684, 0.957, 1.271], [5.582, 6.801, 6.899], [0.791, 4.684, 4.674], [10.418, 6.488, 7.446], [1.075, 1.6, 4.378], [1.369, 10.155, 9.842], [1.477, 3.762, 7.264], [4.846, 6.983, 9.79], [5.98, 2.079, 4.988], [4.433, 3.657, 0.314], [5.988, 7.837, 3.859], [0.376, 3.14, 1.928], [4.799, 10.096, 3.266], [0.998, 5.305, 10.218], [2.92, 1.122, 1.48], [1.652, 2.764, 9.621], [9.854, 7.729, 10.064], [5.688, 8.859, 0.704], [5.86, 1.118, 10.229], [1.349, 6.278, 2.654], [7.691, 6.313, 0.773], [7.163, 9.017, 8.648], [3.555, 3.259, 5.591], [8.754, 2.564, 4.08], [2.347, 8.258, 0.863], [5.96, 1.992, 2.225], [3.699, 5.125, 8.354], [8.534, 5.135, 5.76], [8.081, 8.276, 6.031], [8.784, 0.339, 5.851]], "O": [[9.943, 1.388, 4.736], [1.558, 1.952, 2.613], [8.637, 10.005, 2.09], [7.681, 7.583, 3.436], [4.041, 8.228, 0.239], [1.694, 6.37, 0.872], [7.018, 5.143, 4.934], [2.278, 9.875, 8.353], [2.091, 8.095, 5.303], [2.081, 4.511, 9.01], [4.958, 6.35, 3.55], [7.624, 1.686, 5.518], [2.254, 5.733, 4.161], [7.098, 1.604, 0.95], [7.066, 2.911, 3.447], [5.873, 9.059, 2.394], [9.044, 6.786, 6.324], [8.93, 9.338, 4.899], [5.615, 2.949, 9.753], [4.388, 8.703, 4.279], [8.646, 8.208, 8.975], [7.853, 2.341, 8.706], [1.73, 3.108, 5.219], [10.522, 7.137, 3.328], [0.11, 3.119, 8.25], [8.126, 4.527, 7.33], [6.438, 9.921, 10.055], [4.499, 1.781, 6.134], [7.291, 5.3, 2.107], [0.604, 5.162, 6.485], [5.528, 5.176, 7.787], [4.745, 0.764, 8.832], [9.148, 0.521, 10.217], [0.544, 3.703, 0.277], [4.382, 5.241, 10.098], [0.904, 7.856, 7.507], [10.404, 6.186, 9.235], [3.197, 0.075, 2.973], [2.432, 7.915, 2.657], [6.288, 7.242, 0.327], [0.788, 8.592, 10.393], [9.807, 0.498, 7.295], [7.601, 9.675, 7.032], [5.094, 3.579, 1.938], [3.183, 4.35, 6.859], [1.959, 0.357, 5.27], [5.638, 0.956, 3.688], [5.857, 7.747, 8.381], [2.396, 2.172, 7.91], [4.759, 0.991, 1.186], [0.408, 9.751, 3.228], [4.9, 3.556, 4.568], [4.001, 9.545, 6.703], [9.416, 2.287, 2.281], [6.488, 7.624, 5.643], [9.536, 4.084, 4.758], [9.09, 7.352, 1.052], [3.371, 6.914, 8.575], [7.731, 5.111, 10.026], [3.974, 6.857, 6.194], [2.382, 10.191, 0.684], [0.819, 1.221, 9.758], [0.615, 4.59, 2.849], [2.975, 2.604, 0.289]], "Ta": [[6.997, 4.087, 8.725], [2.017, 9.471, 3.982], [6.091, 4.755, 3.37], [3.566, 0.665, 7.496], [9.613, 1.585, 8.73], [2.715, 8.178, 7.214], [9.241, 8.497, 3.021]]}}, "run_times": ["melt and quench on the learned potential PET-MAD-S 1.6 (with VASP's single points, to correct its pressure), 5 runs (96 to 102 atoms): 4,668 to 6,677 s each on 4 vCPUs (AMD EPYC).", "r²SCAN+rVV10 relaxation in VASP, 6 runs (96 to 102 atoms): 305 to 551 s each on 16 vCPUs (AMD EPYC).", "r²SCAN response to a field in VASP, 4 runs (96 to 102 atoms): 913 to 1,557 s each on 16 vCPUs (AMD EPYC).", "r²SCAN+rVV10 force constants in VASP, 4 runs (96 to 102 atoms): 405 to 515 s each on 16 vCPUs (AMD EPYC, Intel Xeon).", "r²SCAN+rVV10 elastic constants in VASP, 6 runs (96 to 102 atoms): 614 to 1,296 s each on 16 vCPUs (AMD EPYC).", "HSE06 levels in VASP, 4 runs (96 to 102 atoms): 93 to 208 s each on 16 vCPUs (AMD EPYC, Intel Xeon).", "r²SCAN optical spectrum in VASP, 4 runs (96 to 102 atoms): 289 to 430 s each on 16 vCPUs (AMD EPYC, Intel Xeon).", "melt and quench on the learned potential PET-MAD-S 1.6 (102 atoms): 3,416 s on 4 vCPUs (Intel Xeon)."]}